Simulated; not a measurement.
{"formula": "BaZnMo2O8", "space_group": "P-3m1", "property": "band gap under pressure", "method": {"name": "r²SCAN, from cells of slightly less and more volume with the shape and atoms relaxed, at 0 K", "program": "dft", "known_error": "In our tests of r²SCAN on nine mostly stiff crystals without moments, the gap's dE/d ln V was on average 1.0 eV from the measured one and its dE/dP 7 meV per GPa, though a soft crystal's error per GPa can be many times that."}, "notes": ["The remaining notes are on the crystal's structure and ground state.", "In a wide-gap oxide of Ti, V, Nb, Ta, Mo or W, the gap in r²SCAN is typically 0 to 15% below the measured edge of absorption, by our tests."], "caution": "Some of these results are doubtful; see the notes after them.", "values": {"gap_slope_with_pressure_meV_per_GPa": -6.9, "gap_slope_with_log_volume_eV": 0.43, "least_direct_gap_slope_with_log_volume_eV": 0.58, "hydrostatic_bulk_modulus_GPa": 62.8}, "structure": {"cell": {"a": 5.728, "c": 7.118}, "sites": [["Ba", "1a", 0, 0, 0], ["Zn", "1b", 0, 0, 0.5], ["Mo", "2d", "1/3", "2/3", 0.2471], ["O", "2d", "1/3", "2/3", 0.0014], ["O", "6i", 0.1626, 0.8374, 0.3195]], "relaxed_in": "r²SCAN", "starting_structure": "a calculated one from the Alexandria database"}, "ground_state": {"method": "r²SCAN", "program": "dft", "energy_above_hull_meV_per_atom": 33, "band_gap_eV": 4.55, "magnetic_order": "none"}, "notes_on_the_results": {"notes": ["With 2% less and more volume (steps of 0.02 in ln V), and the shape and atoms relaxed, the pressure changes by +1.32 and −1.19 GPa, which is a bulk modulus of 62.8 GPa. Each 1% of volume changes a by 0.23% and c by 0.54%.", "The r²SCAN gap changes by −10 meV when squeezed and by +8 meV when stretched, so dE/d ln V is 0.43 eV and dE/dP is −6.9 meV per GPa.", "The least direct gap changes by −13 meV when squeezed and by +10 meV when stretched, so its dE/d ln V is 0.58 eV and its dE/dP is −9.3 meV per GPa.", "A slope of under 1 eV in the volume is within the method's error, so even its sign is unsure."]}, "run_times": {"this_property": ["r²SCAN relaxation in a fixed cell, 5 runs (12 atoms, 243 k-points): from 6 s (1 step) to 14 s (5 steps) on 16 vCPUs (AMD EPYC), summing to 49 s.", "r²SCAN single point with band energies, 3 runs (12 atoms, 4×4×4 k-mesh, bands at 38 k-points): 8 to 9 s each on 4 vCPUs (AMD EPYC), summing to 25 s.", "Together these used 15 vCPU-minutes."]}}